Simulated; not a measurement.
{"film": "TiSi", "face": "TiSi(210)", "precursor": "TiBr4", "co_reactants": ["SiH3Cl"], "about": "A calculated cycle of thermal atomic layer deposition (ALD), in growth on one face of the film itself, so it says nothing of nucleation on another material. Its values are calculated, and use a measurement only where they say so. The precursor and the process may never have been tried, and volatility wasn't calculated. * marks an adsorbed species, (g) a gas and (s) a solid. Formulas show which atoms are joined, and no multiple bonds.", "caveat": "In rev-vdW-DF2's tests of this slab with Cl, CO and an adatom, a finer k-mesh than the energies' moved an energy of adsorption by up to 0.005 eV (0.3%), a wider cell (where the site was the same) by 0.006 eV (0.4%), and more held layers by 0.03 eV (1.6%), where the percentages are of those energies' mean size.", "series": ["Thermal ALD on TiSi(210) with SiH3Cl, in which the metal's precursor changes", "Thermal ALD on TiSi(210) from TiBr4, in which the co-reactant changes", "Thermal ALD from TiBr4 and SiH3Cl, in which the film or its face changes"], "conditions": "TiBr4 at 10 Pa for 2 s, then SiH3Cl at 100 Pa for 10 s, each followed by 5 s in vacuum.", "method": {"slab": "The slab was cut from the crystal at rev-vdW-DF2's lattice (a = 6.520, b = 3.632, c = 4.994 Å), and is 8.2 Å thick, with its lowest 56% of atoms held and Si outermost. In rev-vdW-DF2 it had the lowest surface energy of 38 endings of 9 low-index faces that aren't polar, each in its smallest cell, at chemical potentials midway between those of the film's equilibria with its two neighbouring solids.", "dft": "Plane-wave PAW DFT in our DFT code. Each adsorbed fragment and each step was calculated alone on a slab about 11 to 14 Å wide. Learned potentials proposed poses and paths, and rev-vdW-DF2 gave the structures and the adsorbates' harmonic vibrations. r²SCAN+rVV10, optB88-vdW and RPBE are single points on those. optB88-vdW is close kin to rev-vdW-DF2, so their agreement shows little. RPBE has no dispersion, and can leave a molecule unbound on those structures, which acts as a false barrier to its landing, so its kinetics means little for bulky precursors.", "network": "The steps were listed by rule: the loss of each ligand, the scissions of small fragments, chosen transfers of H and of ligands, and the ways to volatile products. A step outside that list may be faster. A metal complex or silane that any of our cycles doses is taken only in the pose in which it lands, even where a step makes it on the face. Some have a form that is lower by 0.2 to about 2 eV, so such a step can be far too slow.", "rates": "Harmonic transition-state theory, on the adsorbates' own modes less a saddle's lowest, with those under 50 cm⁻¹ raised to that, and ideal gases with their full entropy. There's no tunnelling, and equivalent paths count once. Diffusion and a molecule's landing in its adsorbed state are assumed to have no barrier. An atom joins or leaves a solid, with no barrier, as a bare adatom. On a flat face a lone one usually lies well above the solid, so the last ligand may leave more easily at a real step or island. A metal atom can also do so with one of the face's O, as at a kink, and in a further run with one halogen. Either can give etching, which may or may not be real. Where DFT's layers of a compound film's own elements, or of Al or Zn, gather into islands, atoms also pass straight between those and the solids, which can speed etching as well as growth, though a step's values are a lone adatom's. Other atoms first have to leave theirs.", "simulation": "Our own mean-field rate equations, with 15 sites a nm² and nothing fitted to measurements, ran from the clean face for up to 100 cycles. Residues can go on building up for thousands, so even a growth that isn't marked as still changing may later fall, or stop. By-products never return, one with a metal, Si or B but no C or H leaves no faster than its vapour pressure in that functional allows (where it isn't also a reactant, and the calculated solids and 100 Pa of O2 can make it up; RPBE's is often many powers of ten above the others', and can give false etching), and the face keeps its structure. In a cycle, residues stay on top and block the face, and a solid that their chemical potentials favour is only noted. The precursor was also run by itself, on the steps that all its cycles on this face share, and once more with its metal's carbides, nitrides, oxides and phosphides free to grow and one atomic layer of the film within reach. Any carbon of its own can also become graphite, with no barrier, in a third such run, and in no other. In those three its own O, and its N except on a nitride, are crowded as its other fragments are. No other solid has a surface of its own, so the model can miss the growth of an oxide that ends a real window. The cycles ended sooner only where they repeated exactly, or were very slow to integrate. Any others are marked as still changing if their deposit varied by over 5% plus 0.005 atoms a nm² in the last 30, unless they swing. A swing's mean can depend on the time steps. The metal and each calculated compound of the film's two elements can grow, with no barrier to nucleation or to mixing, though a bare metal atom reaches a compound only through its pure solid, and one atomic layer of the earlier film can react in each cycle, or in the whole of a reactant's run by itself. Many windows rest on that depth. Si or B that nothing takes up stays adsorbed, so its dose limits itself by assumption. Bare foreign adatoms that are under 1e-20 a site name no solid, unless the face also holds islands of them, or bare carbon chains.", "crowding": "A fragment's binding weakens as in DFT's layers of it, or of one with the same two or more atoms other than H, and steeply beyond the densest, which a small cell can make too sharp for a large ligand. Any other, and NH3, is raised by the layer's spreading pressure times its van der Waals footprint, and if it's volatile by at most its binding. Any attraction in DFT's layers is left out, unless single atoms gather into islands. A gas with a calculated vapour pressure counts as volatile above 1e-4 Pa, a sharp switch that can itself start or stop the growth. Only this cycle's own layers lend their curves, so another cycle on this face may crowd the same fragment differently. A molecule that may lie on top of the layer takes almost no room, so one that evaporates slowly can pile up past a layer. A metal complex's saddle is raised as its reactants are, and any other by the mean of its two sides. There are no hydrogen bonds between unlike species, so NH3 and H2O are hindered too much. In 5678 of our rev-vdW-DF2 calculations of a fragment or a saddle in a layer of another, made after this rule was chosen, the mean rise was 0.52 eV, and 0.80 eV by this rule, whose mean error was 0.50 eV (77% of the rises' mean size). 40% of those layers were of O, CO, Cl or F, and 75% on pure metals. A full layer can jam, since a step's products need their whole size in it, which can give a false lack of growth. Growth can be very sensitive to those sizes: making one residue 7% smaller cut one cycle's a hundredfold, and giving fragments that differ only in H their own sizes, in place of one, moved some onsets by over 200 K, in several functionals alike. The model also assumes that H crowds only H, that bare metal atoms crowd only each other, that a co-reactant's own O, N, halogen, Si, B, Al or Zn species crowd only each other (but for O beside a halide or oxide precursor), and that all the rest crowd each other. In DFT's layers those groups do crowd each other. The assumption stands in for a real layer's defects and for reactions on top of it, so the groups' amounts can add up to more than a real face holds. One further run has a single group."}, "checks_against_measurements": ["This model missed our pass mark against published processes (70% of each outcome right, and temperatures within 50 K, better than guessing their median and 75% in order). So did an earlier version, whose cases guided its changes. It ran at its own doses, on flat faces, and is fitted to no case, but wasn't built blind to any. Growth counted, self-limited or not, at any temperature that the paper tried, unless one foreign solid stayed favoured. The figures are rev-vdW-DF2's. Its new cases are too few for a pass. Of 6 processes that grew the metal, it grew it in 3, but all of those are just old cases with one more dose. In 6 that grew an oxide or a nitride, it grew no metal, but nothing else either. For 7 precursors, its temperatures of decomposition were a mean 219 K from the published ones (42% of the absolute temperature; +162 K with its sign), or 120 K (23%; +40 K) if their carbon can become graphite, against 85 K for guessing their median. Many of the published ones are only upper bounds, and one is disputed. On the old cases, which are no test of the changes, it grew the metal in 19 of the 24 that did (RPBE in 4, and rev-vdW-DF2 in 2 if every adsorbate crowds every other), and wrongly in 3 of the 11 that didn't. It was off by 78 K (16%; +58 K) in 18 lowest reported temperatures of growth, against 47 K for guessing, and by 267 K (50%; +255 K) in 8 of decomposition, or 126 K (24%; +37 K) with graphite, against 86 K. Temperatures outside 50 to 650 °C count as those ends, and without graphite 9 of the 15 precursors didn't decompose below 650 °C. Most of the processes that grew the metal burn the ligands of Ru, Rh or Ir, and none confirms the model's growth from a chloride, or of a silicide or an aluminide.", "The model also missed our pass mark on published processes for Co, Cu, Ni, Pt, W and four nitrides, with no silicide or aluminide among them. They were listed beforehand, but the model was then changed after runs on closely related cycles, and a few weren't calculated. In rev-vdW-DF2 it grew the metal in 13 of 15 that did (7 if every adsorbate crowds every other, and 4 in RPBE), though two of those were only a Cu precursor's own decomposition. The count stayed at 13 until more of nitrogen's steps were added, which made it 14, but that came after these results had been seen, so the gain is no test. It grew the metal in just 2 of 12 more that had been set aside as poorer tests. It grew a conducting nitride in 2 of 10 that did, and only from 450 °C. Of 28 that gave an oxide, another nitride or nothing, it wrongly grew the conductor in 11 (4 with that crowding), and nothing in 14. With O₂ or O₃ as the only co-reactant, all 12 processes of Co, Cu, Ni and W really gave oxides, but it gave the metal in 7. It was off by a mean 122 K (23% of the absolute temperature; +89 K with its sign) in 11 lowest reported temperatures of growth, most of all on the nitrides, against 79 K for guessing their median. In 11 temperatures of decomposition, many only bounds and none on Cu or Ni, it was off by 264 K (51%; +264 K), or 135 K (26%; +84 K) with graphite, against 66 K. Those figures count as 650 °C the 2 that didn't grow below that, and the 7 that didn't decompose (1 with graphite).", "Against the tabulated enthalpies of 26 whole reactions of 12 precursors (halides, carbonyls and RuO₄), for each molecule of precursor, the mean absolute error was 1.57 eV (47% of the mean size) in rev-vdW-DF2, 1.59 (47%) in r²SCAN+rVV10, 1.94 (57%) in optB88-vdW and 1.76 (52%) in RPBE. Every one was too far uphill in every method, so the methods' spread doesn't show this error. VASP repeated three of them in all but RPBE, and was a further 0.05 to 0.36 eV uphill (2% to 13% of the error). In rev-vdW-DF2, 93 differences between them of over 0.3 eV (5.1 on average) were 15% off, and 95% had the right sign. So rev-vdW-DF2 missed our pass mark (0.5 eV and 15%). For 3 that burn two precursors' ligands, the mean absolute error was 5.53 eV (8.9% of the mean size) in rev-vdW-DF2, 4.46 (7.1%) in r²SCAN+rVV10, 5.67 (9.1%) in optB88-vdW and 4.88 (7.8%) in RPBE. So rev-vdW-DF2 missed our pass mark (the same).", "Against 15 barriers of small molecules on Ru, Rh, Ir and NiAl, derived from measurements (three are those of functionals that match molecular beams, one of them RPBE), the mean absolute error was 0.41 eV (46% of the mean size) in rev-vdW-DF2, 0.50 (55%) in r²SCAN+rVV10, 0.35 (39%) in optB88-vdW and 0.16 (18%) in RPBE. On average rev-vdW-DF2 put the 7 from the gas 0.56 eV (77%) too low, the 5 splittings on the surface 0.29 eV (31%) too low and the 3 recombinations 0.28 eV (22%) too high. In rev-vdW-DF2, 29 differences between them of over 0.2 eV (0.87 on average) were 58% off, and 86% had the right sign. So rev-vdW-DF2 missed our pass mark (0.2 eV and 25%, with differences under 50% off and 85% right in sign). RPBE met it. Trends between faces are barely tested. No measured case had a halogen, a precursor or a large ligand, or was on Mo or a silicide.", "Against 9 binding energies of H, O and small molecules on Ru, Rh and Ir, derived from measurements, the mean absolute error was 0.33 eV (29% of the mean size) in rev-vdW-DF2, 0.49 (43%) in r²SCAN+rVV10, 0.33 (29%) in optB88-vdW and 0.29 (25%) in RPBE. In rev-vdW-DF2, all of them were too strong. RPBE's error is mostly that of NH₃ and two alkanes, which it binds too weakly or not at all. In rev-vdW-DF2, 7 differences between them of over 0.2 eV (0.61 on average) were 25% off, and 100% had the right sign. So rev-vdW-DF2 missed our pass mark (0.2 eV and 25%, with differences under 50% off and 85% right in sign). Trends between faces are barely tested. No measured case had a halogen, a precursor or a large ligand, or was on Mo or a compound."], "this_network": {"fragments": 48, "steps": {"with a saddle": 61, "with no saddle on their lowest proposed path": 1, "with an estimated top": 4, "dropped, since a fragment of theirs falls apart by itself": 2}, "layers": 8}, "how_steps_are_given": "Each functional's list is the reaction energy and the barrier (electronic, in eV), and log10 of the rate constant per second at 200, 300 and 400 °C. All are for the bare face, and count from reactants that lie apart, so crowding changes them. A rate is the constant times each reactant's coverage, and a landing's is for one site at its dose's pressure. The bonds and the prefactor are rev-vdW-DF2's, and the prefactor goes with the electronic barrier at 300 °C. The lists of fastest steps rank only scissions, chosen transfers and desorption, and not additions or most other reverse steps, which may be faster.", "cycle": {"simulation": "rev-vdW-DF2's at 400 °C", "outcome": "no growth of TiSi", "route": "A closed route for one unit of film, which doesn't run at any useful rate. It's pieced together from the commonest steps in any of that simulation's cycles, with a preference for taking up a co-reactant and for ordinary by-products.", "net": {"reaction": "TiBr4(g) + 3/2 SiH3Cl(g) → TiSi(s) + 1/2 SiHCl3(g) + 4 HBr(g)", "electronic energy, and free energy at 200, 300 and 400 °C with each gas at 1 bar, in eV": {"rev-vdW-DF2": [3.05, 1.86, 1.63, 1.4], "r²SCAN+rVV10": [3.25, 2.06, 1.83, 1.6], "optB88-vdW": [3.5, 2.3, 2.08, 1.85], "RPBE": [3.22, 2.03, 1.8, 1.57]}, "agreement": "The functionals agree on the sign at 300 °C, where they differ by up to 0.45 eV, or 25% of its mean size.", "by_other_methods": {"about": "Enthalpy at 298 K, partly from measurement. The gases and the solid's free atoms are in each method, in Gaussians, with rev-vdW-DF2's vibrations. The atoms condense by their elements' measured enthalpies of sublimation (CRC Handbook, 2000), and a compound forms from its elements in rev-vdW-DF2. It has no spin–orbit coupling, whose lowering of a heavy atom would put deposition further downhill. No rate or simulation uses it. Against the tabulated enthalpies of 12 reductions of gaseous halides and oxides by H₂, the mean absolute error was 0.46 eV (20% of the mean size) in ωB97M-V, 0.55 (23%) in ωB97M(2) and 0.35 (15%) in CCSD(T). So ωB97M-V missed our pass mark (0.5 eV and 15%). On the 26 reactions by which the slabs' methods were checked, the mean absolute error was 0.72 eV (21% of the mean size) in ωB97M-V, 0.85 (25%) in ωB97M(2) and 0.32 (9.4%) in CCSD(T). On the 3 that burn ligands, the mean absolute error was 1.68 eV (2.7% of the mean size) in ωB97M-V, 1.68 (2.7%) in ωB97M(2) and 0.32 (2.1%) in CCSD(T) (on the 1 that gave a value). No scored case had Rh or Ir.", "enthalpy_at_25_°C_eV": {"CCSD(T)": 2.45, "ωB97M-V": 1.81, "ωB97M(2)": 2.57}}}, "doses": [{"dose": "TiBr4", "sum": "TiBr4(g) → TiBr3* + Br*", "steps": [{"step": "TiBr4(g) → TiBr4*", "rev-vdW-DF2": [-2.52, 0.0, 3.6, 3.6, 3.5], "r²SCAN+rVV10": [-2.5, 0.0, 3.6, 3.6, 3.5], "optB88-vdW": [-2.49, 0.0, 3.6, 3.6, 3.5], "RPBE": [-0.67, 0.0, 3.6, 3.6, 3.5]}, {"step": "TiBr4* → TiBr3* + Br*", "rev-vdW-DF2": [-0.24, 0.13, 11.1, 11.4, 11.6], "r²SCAN+rVV10": [-0.33, 0.05, 12.0, 12.1, 12.2], "optB88-vdW": [-0.29, 0.08, 11.7, 11.8, 11.9], "RPBE": [-0.53, 0.0, 12.5, 12.5, 12.6], "bonds_at_the_saddle": "Ti–Br 3.24 Å", "log10_prefactor": 12.5}]}, {"dose": "SiH3Cl", "sum": "TiBr3* + 3/2 SiH3Cl(g) + Br* → TiSi(s) + 1/2 SiHCl3(g) + 4 HBr(g)", "steps": [{"step": "TiBr3* → TiBr2* + Br*", "rev-vdW-DF2": [0.45, 0.48, 7.5, 8.4, 9.0], "r²SCAN+rVV10": [0.52, 0.59, 6.3, 7.4, 8.1], "optB88-vdW": [0.43, 0.5, 7.3, 8.2, 8.9], "RPBE": [0.29, 0.53, 6.9, 7.9, 8.6], "bonds_at_the_saddle": "Ti–Br 3.28 Å", "log10_prefactor": 12.6}, {"step": "SiH3Cl(g) → SiH3Cl*", "times": "3/2", "rev-vdW-DF2": [-1.45, 0.0, 5.0, 5.0, 4.9], "r²SCAN+rVV10": [-1.47, 0.0, 5.0, 5.0, 4.9], "optB88-vdW": [-1.34, 0.0, 5.0, 5.0, 4.9], "RPBE": [-0.52, 0.0, 5.0, 5.0, 4.7]}, {"step": "TiBr2* → TiBr* + Br*", "rev-vdW-DF2": [1.06, 1.06, 2.0, 3.9, 5.2], "r²SCAN+rVV10": [0.96, 0.96, 3.3, 5.2, 6.4], "optB88-vdW": [1.02, 1.02, 2.7, 4.5, 5.7], "RPBE": [0.96, 0.96, 2.8, 4.6, 5.8], "bonds_at_the_saddle": "Ti–Br 3.99 Å", "log10_prefactor": 13.3}, {"step": "SiH3Cl* → SiH2Cl* + H*", "times": "3/2", "rev-vdW-DF2": [0.0, 0.15, 12.5, 12.7, 12.8], "r²SCAN+rVV10": [0.03, 0.2, 12.0, 12.3, 12.5], "optB88-vdW": [-0.01, 0.16, 12.4, 12.6, 12.8], "RPBE": [0.03, 0.16, 12.4, 12.6, 12.8], "bonds_at_the_saddle": "Si–H 2.07 Å", "log10_prefactor": 14.0}, {"step": "SiH2Cl* → SiHCl* + H*", "times": "3/2", "rev-vdW-DF2": [0.09, 0.33, 10.3, 10.8, 11.2], "r²SCAN+rVV10": [0.1, 0.31, 10.4, 10.9, 11.3], "optB88-vdW": [0.12, 0.38, 9.7, 10.3, 10.8], "RPBE": [0.13, 0.32, 10.3, 10.8, 11.2], "bonds_at_the_saddle": "Si–H 2.03 Å", "log10_prefactor": 13.7}, {"step": "SiHCl* → SiH* + Cl*", "times": "3/2", "rev-vdW-DF2": [0.0, 0.05, 12.2, 12.3, 12.3], "r²SCAN+rVV10": [0.05, 0.15, 11.2, 11.4, 11.6], "optB88-vdW": [-0.03, 0.08, 12.0, 12.1, 12.2], "RPBE": [0.02, 0.18, 10.8, 11.2, 11.4], "bonds_at_the_saddle": "Si–Cl 2.88 Å", "log10_prefactor": 12.7}, {"step": "TiBr* → Ti* + Br*", "rev-vdW-DF2": [1.04, 1.07, 1.0, 3.0, 4.4], "r²SCAN+rVV10": [1.15, 1.2, -0.4, 1.8, 3.4], "optB88-vdW": [1.02, 1.08, 0.9, 2.9, 4.3], "RPBE": [1.06, 1.17, -0.1, 2.1, 3.6], "bonds_at_the_saddle": "Ti–Br 5.14 Å", "log10_prefactor": 12.4}, {"step": "SiH* → Si* + H*", "times": "3/2", "rev-vdW-DF2": [-0.08, 0.28, 10.8, 11.2, 11.5], "r²SCAN+rVV10": [-0.12, 0.32, 10.4, 10.9, 11.3], "optB88-vdW": [-0.01, 0.36, 9.9, 10.5, 10.9], "RPBE": [-0.06, 0.32, 10.3, 10.8, 11.2], "bonds_at_the_saddle": "Si–H 2.03 Å", "log10_prefactor": 13.7}, {"step": "Br* + H* → HBr*", "times": "4", "rev-vdW-DF2": [1.27, 1.32, -0.2, 2.2, 4.0], "r²SCAN+rVV10": [1.31, 1.36, -0.7, 1.9, 3.7], "optB88-vdW": [1.31, 1.36, -0.7, 1.9, 3.7], "RPBE": [1.16, 1.2, 1.0, 3.3, 4.9], "bonds_at_the_saddle": "Br–H 1.46 Å", "log10_prefactor": 13.8}, {"step": "HBr* → HBr(g)", "times": "4", "rev-vdW-DF2": [0.53, 0.53, 9.5, 10.3, 10.9], "r²SCAN+rVV10": [0.56, 0.56, 9.2, 10.1, 10.7], "optB88-vdW": [0.56, 0.56, 9.2, 10.1, 10.7], "RPBE": [0.1, 0.1, 13.0, 13.1, 13.1], "log10_prefactor": 15.0}, {"step": "Ti* → Ti(s)", "reaction_energy_eV": {"rev-vdW-DF2": -1.12, "r²SCAN+rVV10": -0.99, "optB88-vdW": -1.12, "RPBE": -1.08}}, {"step": "1/2 Ti(s) + Si* → 1/2 TiSi2(s)", "times": "2", "reaction_energy_eV": {"rev-vdW-DF2": -1.04, "r²SCAN+rVV10": -1.15, "optB88-vdW": -0.98, "RPBE": -1.05}}, {"step": "TiSi2(s) → TiSi(s) + Si*", "reaction_energy_eV": {"rev-vdW-DF2": 0.32, "r²SCAN+rVV10": 0.33, "optB88-vdW": 0.24, "RPBE": 0.34}}, {"step": "Cl* + Si* → SiCl*", "times": "1/2", "rev-vdW-DF2": [0.25, 0.37, 8.4, 9.1, 9.6], "r²SCAN+rVV10": [0.33, 0.5, 7.1, 8.0, 8.7], "optB88-vdW": [0.25, 0.39, 8.2, 9.0, 9.5], "RPBE": [0.32, 0.49, 7.2, 8.1, 8.7], "bonds_at_the_saddle": "Si–Cl 2.63 Å", "log10_prefactor": 12.4}, {"step": "SiCl* + Cl* → SiCl2*", "times": "1/2", "rev-vdW-DF2": [0.0, 0.14, 11.1, 11.4, 11.6], "r²SCAN+rVV10": [-0.02, 0.21, 10.4, 10.8, 11.1], "optB88-vdW": [0.06, 0.17, 10.8, 11.2, 11.4], "RPBE": [0.08, 0.26, 9.9, 10.4, 10.7], "bonds_at_the_saddle": "Cl–Si 2.88 Å", "log10_prefactor": 12.7}, {"step": "SiCl2* + Cl* → SiCl3*", "times": "1/2", "rev-vdW-DF2": [0.13, 0.25, 9.8, 10.2, 10.6], "r²SCAN+rVV10": [0.04, 0.21, 10.2, 10.6, 10.9], "optB88-vdW": [0.14, 0.24, 9.8, 10.3, 10.6], "RPBE": [0.04, 0.15, 10.8, 11.1, 11.3], "bonds_at_the_saddle": "Si–Cl 2.85 Å", "log10_prefactor": 12.4}, {"step": "SiCl3* + H* → SiHCl3*", "times": "1/2", "rev-vdW-DF2": [0.38, 0.4, 8.6, 9.3, 9.8], "r²SCAN+rVV10": [0.33, 0.36, 9.0, 9.7, 10.2], "optB88-vdW": [0.41, 0.43, 8.3, 9.1, 9.6], "RPBE": [0.35, 0.38, 8.8, 9.5, 10.0], "bonds_at_the_saddle": "Si–H 1.83 Å", "log10_prefactor": 12.8}, {"step": "SiHCl3* → SiHCl3(g)", "times": "1/2", "rev-vdW-DF2": [1.45, 1.45, 1.7, 4.3, 6.1], "r²SCAN+rVV10": [1.39, 1.39, 2.4, 4.8, 6.5], "optB88-vdW": [1.4, 1.4, 2.3, 4.8, 6.5], "RPBE": [0.21, 0.21, 13.0, 13.1, 13.1], "log10_prefactor": 17.1}]}]}, "competing_reactions": {"fastest_steps_of_each_reactant_and_ligand": {"TiBr4*": [{"step": "TiBr4* → TiBr3* + Br*", "values": "as above"}, {"step": "TiBr4* + Si* → TiBr3* + SiBr*", "rev-vdW-DF2": [0.0, 0.58, 6.0, 7.1, 7.8], "r²SCAN+rVV10": [0.0, 0.52, 6.6, 7.6, 8.3], "optB88-vdW": [-0.05, 0.55, 6.3, 7.3, 8.0], "RPBE": [-0.23, 0.41, 7.8, 8.5, 9.1], "bonds_at_the_saddle": "Ti–Br 3.29 Å, Br–Si 2.36 Å", "log10_prefactor": 12.2}, {"step": "TiBr4* + SiH3* → TiBr3* + SiH3Br*", "rev-vdW-DF2": [-0.07, 0.75, 4.7, 6.2, 7.2], "r²SCAN+rVV10": [-0.14, 0.82, 3.9, 5.5, 6.6], "optB88-vdW": [-0.07, 0.7, 5.3, 6.6, 7.6], "RPBE": [-0.29, 0.73, 4.9, 6.3, 7.3], "bonds_at_the_saddle": "Ti–Br 3.58 Å, Br–Si 3.03 Å", "log10_prefactor": 12.8}, {"step": "TiBr4* → TiBr4(g)", "rev-vdW-DF2": [2.52, 2.52, -8.7, -4.2, -1.1], "r²SCAN+rVV10": [2.5, 2.5, -8.5, -4.0, -0.9], "optB88-vdW": [2.49, 2.49, -8.4, -3.9, -0.8], "RPBE": [0.67, 0.67, 11.1, 12.1, 12.8], "log10_prefactor": 18.0}], "SiH3Cl*": [{"step": "SiH3Cl* → SiH2Cl* + H*", "values": "as above"}, {"step": "SiH3Cl* → SiH3* + Cl*", "rev-vdW-DF2": [-0.21, 0.05, 12.3, 12.4, 12.5], "r²SCAN+rVV10": [-0.24, 0.06, 12.2, 12.3, 12.4], "optB88-vdW": [-0.27, 0.04, 12.4, 12.5, 12.5], "RPBE": [-0.29, 0.07, 12.1, 12.2, 12.3], "bonds_at_the_saddle": "Si–Cl 2.67 Å", "log10_prefactor": 12.8}, {"step": "SiH3Cl* → SiH3Cl(g)", "rev-vdW-DF2": [1.45, 1.45, 2.0, 4.6, 6.4], "r²SCAN+rVV10": [1.47, 1.47, 1.8, 4.4, 6.2], "optB88-vdW": [1.34, 1.34, 3.1, 5.5, 7.2], "RPBE": [0.52, 0.52, 11.9, 12.8, 13.1], "log10_prefactor": 17.3}]}, "the_precursor_alone": {"about": "One dose and purge of the precursor on the clean face at 400 °C, in rev-vdW-DF2's simulation.", "gases_given_off_less_taken_up_per_nm2": {"TiBr4(g)": -1.7, "TiBr3(g)": 0.56}, "left_on_each_nm2": {"Br*": 1.7, "TiBr3*": 1.1, "Si*": 0.32}, "one_of_its_routes": "TiBr4(g) → TiBr3* + Br*", "steps": [{"step": "TiBr4(g) → TiBr4*", "values": "as above"}, {"step": "TiBr4* → TiBr3* + Br*", "values": "as above"}]}, "by_thermodynamics": {"about": "Each reactant's most favourable overall reaction by itself or with the film, whatever its rate, among the calculated solids and this network's gases, by rev-vdW-DF2's free energy at 300 °C.", "TiBr4": "none", "SiH3Cl": {"reaction": "3/2 TiSi(s) + SiH3Cl(g) → 5/4 TiSi2(s) + 1/4 TiCl4(g) + 3/2 H2(g)", "electronic energy, and free energy at 200, 300 and 400 °C with each gas at 1 bar, in eV": {"rev-vdW-DF2": [-0.41, -0.79, -0.86, -0.93], "r²SCAN+rVV10": [-0.27, -0.65, -0.72, -0.79], "optB88-vdW": [-0.21, -0.6, -0.66, -0.74], "RPBE": [-0.21, -0.59, -0.66, -0.74]}, "agreement": "The functionals agree on the sign at 300 °C, where they differ by up to 0.20 eV, or 28% of its mean size."}}, "decomposition_in_the_gas": {"method": "Single points in Gaussian bases in our DFT code, on PBE0-D3(BJ) structures, for the single steps that a search with the learned potential OrbMol-v2 found likeliest. Saddles have transition-state theory's rates, and bonds that break without one a ceiling, from rejoining at every collision. The rates are for 10 Pa of the vapour in 100 Pa of N2, and are forward ones alone, so less is lost where the products rejoin. Surfaces, chains and routes of several steps aren't counted, and can be far faster. Against 5 measured rates of silanes' and aluminium alkyls' eliminations at high pressure, the rates were off by a mean factor of 18.1 in ωB97M-V, 19.8 in PBE0-D3(BJ) and 86.0 in r²SCAN-D4. As free-energy barriers, in ωB97M-V, 8 differences between them of over 0.2 eV (0.68 on average) were 29% off, and 100% had the right sign. So ωB97M-V missed our pass mark (tenfold, with differences under 50% off and 85% right in sign). No transition metal's rate was checked, nor the slowing at low pressure. These rates aren't in the simulation.", "TiBr4": {"fastest_at_400_°C": "TiBr4 → TiBr3 + Br", "doubts": ["Some of these results are doubtful; see the notes after them."], "log10 of a ceiling on the calculated channels' forward rate per second at 200, 300 and 400 °C": {"ωB97M-V": [-13.8, -9.1, -5.9], "PBE0-D3(BJ)": [-16.9, -11.6, -7.9], "r²SCAN-D4": [-20.5, -14.4, -10.3], "ωB97M(2)": [-18.9, -13.2, -9.3], "CCSD(T)": [-18.2, -12.6, -8.8]}, "notes_on_the_results": {"doubts": ["ωB97M-V's energy of TiBr4 → TiBr3 + Br is 44 kJ/mol below CCSD(T)'s 334 (both electronic), so the main value is unsure."]}}, "SiH3Cl": {"fastest_at_400_°C": "SiH3Cl → SiHCl + H2", "log10 of the calculated channels' forward rate per second at 200, 300 and 400 °C": {"ωB97M-V": [-16.1, -11.2, -7.7], "PBE0-D3(BJ)": [-14.9, -10.2, -6.9], "r²SCAN-D4": [-14.4, -9.8, -6.6], "ωB97M(2)": [-17.2, -12.1, -8.5], "CCSD(T)": [-16.5, -11.5, -8.0]}}}}, "simulated_growth": {"about": "Simulated every 25 °C. Growth is the metal's atoms a nm² in the last cycle, and counts from 0.15. It's unlimited, as in chemical vapour deposition, if it's over 30 or if a dose of the precursor by itself still deposits over a quarter as much after 200 to 1,900 s of it, on the shared steps, which lack any traps or routes that this cycle's add. That deposit may then still be changing, by tenfold or more. What one reactant deposits otherwise is named at about that share, and etching is a net loss of the metal. Such rates assume an endless supply of gas. Self-limited growth needn't be saturated, since the cycle may clear the residues that stop a reactant by itself. A window is where growth is self-limited, the metal's share of the deposit is within 9 at.% of the film's, the precursor doesn't go on depositing with its residues, and no foreign solid is named. One is named only if it's favoured at the end of every dose (in unlimited growth, of the precursor's), among the elements and the incomplete set of compounds, nearly all binary, that were calculated. The face also has to hold over one atom a nm² of each of its foreign elements, even if only in whole ligands, so a solid may be favoured within a window too. Of several, the one that gains most for each of its atoms is named, though another may be more stable. Where the cycles swing, and no solid passes that test in all of them, one that passes it in over half of them is named. All four functionals put every checked deposition from a halide, a carbonyl or RuO4 too far uphill, by about half of its enthalpy's mean size, so a lack of growth, or etching, may be false even where they agree.", "rev-vdW-DF2": {"outcomes": {"50 to 575 °C": "no growth of TiSi", "600 to 650 °C": "etching; a dose converts or removes nearly all of the main solid within reach, so the amounts may depend on that assumed depth"}, "°C": [100, 150, 200, 250, 300, 350, 400], "Ti in a cycle": [0, 0, 0, 0, 0, 0, 0], "Si in a cycle": [0, 0, 0, 0, 0, 0, 0], "Ti from the precursor alone": [0, 0, 0, 0, 0, 0, -0.0094], "at_400_°C_where_the_cycles_give_no_growth": {"left_on_each_nm2": {"Si*": 16, "Br*": 6.8}}}, "r²SCAN+rVV10": {"outcomes": {"50 to 550 °C": "no growth of TiSi", "575 to 650 °C": "etching; a dose converts or removes nearly all of the main solid within reach, so the amounts may depend on that assumed depth"}, "°C": [100, 150, 200, 250, 300, 350, 400], "Ti in a cycle": [0, 0, 0, 0, 0, 0, 0], "Si in a cycle": [0, 0, 0, 0, 0, 0, 0], "Ti from the precursor alone": [0, 0, 0, 0, 0, -0.008, -0.037], "at_400_°C_where_the_cycles_give_no_growth": {"left_on_each_nm2": {"Si*": 16, "Br*": 7.2}}}, "optB88-vdW": {"outcomes": {"50 to 550 °C": "no growth of TiSi", "575 to 650 °C": "etching; a dose converts or removes nearly all of the main solid within reach, so the amounts may depend on that assumed depth"}, "°C": [100, 150, 200, 250, 300, 350, 400], "Ti in a cycle": [0, 0, 0, 0, 0, 0, 0], "Si in a cycle": [0, 0, 0, 0, 0, 0, 0], "Ti from the precursor alone": [0, 0, 0, 0, 0, 0, -0.019], "at_400_°C_where_the_cycles_give_no_growth": {"left_on_each_nm2": {"Si*": 16, "Br*": 7.1}}}, "RPBE": {"outcomes": {"50 to 400 °C": "no growth of TiSi", "425 °C": "no growth of TiSi; a dose converts or removes nearly all of the main solid within reach, so the amounts may depend on that assumed depth", "450 to 650 °C": "etching; a dose converts or removes nearly all of the main solid within reach, so the amounts may depend on that assumed depth"}, "°C": [100, 150, 200, 250, 300, 350, 400], "Ti in a cycle": [0, 0, 0, 0, 0, 0, 0], "Si in a cycle": [0, 0, 0, 0, 0, 0, 0], "Ti from the precursor alone": [0, 0, 0, 0, 0, -0.051, "etches all within reach"], "where_the_layer_swings_from_cycle_to_cycle_so_that_the_last_ones'_mean_is_given": "275 to 300 °C", "at_400_°C_where_the_cycles_give_no_growth": {"left_on_each_nm2": {"Si*": 14, "Br*": 0.41}}}, "rev-vdW-DF2, if every adsorbate crowds every other": {"50 to 575 °C": "no growth of TiSi", "600 to 650 °C": "etching; a dose converts or removes nearly all of the main solid within reach, so the amounts may depend on that assumed depth"}, "rev-vdW-DF2, if a metal atom can join or leave the film with one halogen, as at a kink": {"50 to 400 °C": "no growth of TiSi", "425 to 475 °C": "self-limited growth, off the film's composition", "500 to 525 °C": "etching", "550 to 650 °C": "etching; a dose converts or removes nearly all of the main solid within reach, so the amounts may depend on that assumed depth"}}, "one_simulated_cycle": {"about": "Cycle 100 of rev-vdW-DF2's simulation at 400 °C, on each nm². Only the largest amounts are given.", "doses": [{"dose": "TiBr4", "gases_given_off_less_taken_up": {}, "left_after_its_purge": {"Si*": 16, "Br*": 6.8}, "change_in_solids": {}}, {"dose": "SiH3Cl", "gases_given_off_less_taken_up": {}, "left_after_its_purge": {"Si*": 16, "Br*": 6.8}, "change_in_solids": {}}]}, "simulated_window_up_to_400_°C": {"rev-vdW-DF2": "none", "r²SCAN+rVV10": "none", "optB88-vdW": "none", "RPBE": "none", "agreement": "No functional has one.", "rev-vdW-DF2, if every adsorbate crowds every other": "none", "rev-vdW-DF2, if a metal atom can join or leave the film with one halogen, as at a kink": "none"}}